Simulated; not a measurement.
{"formula": "Y3NiIn3Ga2", "space_group": "P-62m", "property": "relaxed structure and formation energy", "method": {"name": "r²SCAN", "program": "dft", "known_error": "On alloys and other crystals with few anions or none in our tests, it missed measured formation enthalpies by 0.05 eV per atom and volumes by 1.5% on average. Its competing phases and elements may have used any of our builds. Put on one zero, their energies agreed within 0.13 meV per atom in nine of ten, but about one magnetic run in fifty ended in another state."}, "notes": ["A learned potential took the relaxation's first steps, and DFT finished it. No distortion of lower symmetry was looked for, except any that an order of spins or orbitals brings, so the crystal may be unstable against one.", "The hull is built from a list of measured and predicted phases of these elements, in the same method. Most of those were relaxed by a learned potential and then loosely by DFT, which in a few left the potential's cell as it was.", "In our tests the cohesive energies of 22 transition metals missed by 0.4 eV per atom on average, and a compound carries its elements' errors in proportion.", "The states at the Fermi level are averaged over about 0.1 eV.", "Our list of phases has no other structure of this formula, so none was compared."], "values": {"formation_energy_eV_per_atom": -0.698, "energy_above_hull_meV_per_atom": 0, "cohesive_energy_eV_per_atom": 4.02, "band_gap_eV": 0.0, "states_at_fermi_level_per_eV_per_atom": 0.28, "unenhanced_sommerfeld_coefficient_mJ_per_K2_per_mol_of_atoms": 0.65, "density_g_per_cm3": 6.94, "volume_Å3_per_atom": 21.51, "magnetic_order": "none", "dimensions_of_bonding": 3, "is_polar": false, "nearest_neighbours_Å": {"In–Ga": 2.78, "Ni–In": 2.78, "Y–Ni": 2.92}, "neighbours": {"Y": "1 Ni at 2.92 Å, 4 Ga at 3.07 Å and 6 In (2 at 3.32 and 4 at 3.34 Å)", "Ni": "6 In at 2.78 Å and 3 Y at 2.92 Å", "In": "2 Ni at 2.78 Å, 2 Ga at 2.78 Å, 2 In at 3.03 Å and 6 Y (2 at 3.32 and 4 at 3.34 Å)", "Ga": "3 In at 2.78 Å and 6 Y at 3.07 Å"}, "shortest_distances_of_other_pairs_Å": {"Y–Y": 3.79}, "lowest_mixture_of_other_formulas": [{"formula": "Y3NiIn5", "space_group": "P-62m", "share_of_atoms": 0.5, "formation_energy_eV_per_atom": -0.604, "structure_is_by_analogy": true}, {"formula": "Y2InGa2", "space_group": "P4/mbm", "share_of_atoms": 0.278, "formation_energy_eV_per_atom": -0.751, "structure_is_from": "OQMD"}, {"formula": "YNiGa2", "space_group": "Cmmm", "share_of_atoms": 0.222, "formation_energy_eV_per_atom": -0.708, "structure_is_by_analogy": true}], "energy_above_that_mixture_meV_per_atom": -30}, "structure": {"cell": {"a": 7.196, "c": 4.316}, "sites": [["Y", "3f", 0.4057, 0, 0], ["Ni", "1a", 0, 0, 0], ["In", "3g", 0.7567, 0, 0.5], ["Ga", "2d", "1/3", "2/3", 0.5]], "relaxed_in": "r²SCAN", "before_relaxation": {"source": "a guess, made by putting other elements into another crystal's structure, and relaxing or resizing it with learned potentials", "space_group": "P-62m", "cell": {"a": 7.204, "c": 4.307}, "sites": [["Y", "3f", 0.4068, 0, 0], ["Ni", "1a", 0, 0, 0], ["In", "3g", 0.7567, 0, 0.5], ["Ga", "2d", "1/3", "2/3", 0.5]]}}, "notes_on_the_results": {"notes": ["The formation energy is relative to hcp Y (ferromagnetic in r²SCAN, unlike the real metal; the moments lower that metal by about 40 meV per Y atom), ferromagnetic fcc Ni, tetragonal In and α-Ga.", "The YNiGa₂ in the mixture lies 14 meV per atom below a measured form, which is in space group Cmcm (COD 1523101).", "The relaxed crystal is itself among the listed phases, one built by analogy with a form of Y₃NiPt₂In₃.", "No lower state came from starting with parallel or opposed spins.", "Its electrons could fill whole bands, but these overlap the next by at least 0.77 eV."]}, "run_times": {"relaxation_and_ground_state": ["The learned potential PET-OMat, first guess at the structure, which DFT may not use (9 atoms): 10 s on 4 vCPUs (Intel Xeon).", "r²SCAN single point, 8 runs: from 11 s (9 atoms, 200 k-points, light settings) to 44 s (18 atoms, 100 k-points, spin-polarised, light settings) on 4 vCPUs (AMD EPYC), summing to 2.9 min.", "r²SCAN single point, 2 runs (18 atoms, 144 k-points, spin-polarised, light settings): 26 to 35 s each on 16 vCPUs (AMD EPYC).", "r²SCAN relaxation (9 atoms, 243 k-points, 4 steps): 21 s on 4 vCPUs (AMD EPYC).", "r²SCAN single point with band energies (9 atoms, 324 k-points, bands at 116 k-points): 12 s on 16 vCPUs (AMD EPYC).", "Together these used 33 vCPU-minutes."]}}